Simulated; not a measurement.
{"formula": "CdZnO2", "space_group": "Cmc2_1", "property": "infrared spectrum", "method": {"name": "r²SCAN, from the harmonic vibrations at Γ and the Born charges", "program": "dft", "known_error": "In our tests of r²SCAN on 200 measured infrared and Raman lines of 41 crystals, half of the frequencies were within 1.6% and nine in ten within 7%, soft ones worst, but no intensity was compared with a measurement."}, "notes": ["By symmetry, the optical modes are 4A2, seen in Raman spectra alone; and 7A1 + 3B1 + 7B2, seen in both Raman and infrared spectra.", "Only a few kinds of bond are examined in naming a mode's motion, so it may also stretch others.", "The lines are at their harmonic, transverse frequencies. Stability away from Γ wasn't calculated. Intensities are areas, averaged over directions and for a mole of the formula as it's written. A relative one has the largest as 100, and is null where symmetry forbids the line. Brackets give the direction of the field that is absorbed. Only the main shares of the kinetic energy are given.", "The remaining notes are on the crystal's structure and ground state.", "The gap of an oxide of Zn, Cd, In or tetravalent Sn in r²SCAN is often half the real one."], "caution": "Some of these results are doubtful; see the notes after them.", "values": {"infrared_active_lines": 17, "strongest_line_cm-1": 326, "its_intensity_km_per_mol": 664, "total_intensity_km_per_mol": 2256, "highest_polar_longitudinal_frequency_cm-1": 544, "lines": [{"frequency_cm-1": 69, "symmetry": "B1 (∥ a)", "relative_intensity": 0, "raman_active": true, "kinetic_energy": "Zn 51%, Cd 37%"}, {"frequency_cm-1": 87, "symmetry": "A1 (∥ c)", "relative_intensity": 0, "raman_active": true, "kinetic_energy": "Cd 75%, Zn 18%"}, {"frequency_cm-1": 88, "symmetry": "A2", "relative_intensity": null, "raman_active": true, "kinetic_energy": "Cd 72%, Zn 21%"}, {"frequency_cm-1": 103, "symmetry": "A2", "relative_intensity": null, "raman_active": true, "kinetic_energy": "Zn 66%, Cd 26%"}, {"frequency_cm-1": 129, "symmetry": "A1 (∥ c)", "relative_intensity": 0, "raman_active": true, "kinetic_energy": "Zn 60%, Cd 32%"}, {"frequency_cm-1": 148, "symmetry": "B2 (∥ b)", "relative_intensity": 0, "raman_active": true, "kinetic_energy": "Cd 62%, Zn 32%"}, {"frequency_cm-1": 188, "symmetry": "B2 (∥ b)", "relative_intensity": 3, "raman_active": true, "kinetic_energy": "Cd 54%, Zn 39%"}, {"frequency_cm-1": 195, "symmetry": "A1 (∥ c)", "relative_intensity": 0, "raman_active": true, "kinetic_energy": "Zn 67%, Cd 27%"}, {"frequency_cm-1": 228, "symmetry": "A2", "relative_intensity": null, "raman_active": true, "kinetic_energy": "O 96%"}, {"frequency_cm-1": 252, "symmetry": "B2 (∥ b)", "relative_intensity": 0, "raman_active": true, "kinetic_energy": "Zn 75%, Cd 24%"}, {"frequency_cm-1": 319, "symmetry": "B1 (∥ a)", "relative_intensity": 95, "raman_active": true, "kinetic_energy": "O 88%"}, {"frequency_cm-1": 321, "symmetry": "A1 (∥ c)", "relative_intensity": 47, "raman_active": true, "kinetic_energy": "O 92%"}, {"frequency_cm-1": 326, "symmetry": "B2 (∥ b)", "relative_intensity": 100, "raman_active": true, "kinetic_energy": "O 80%, Zn 15%"}, {"frequency_cm-1": 373, "symmetry": "B1 (∥ a)", "relative_intensity": 19, "raman_active": true, "kinetic_energy": "O 85%", "motion": "stretches Zn–O"}, {"frequency_cm-1": 390, "symmetry": "A1 (∥ c)", "relative_intensity": 52, "raman_active": true, "kinetic_energy": "O 88%"}, {"frequency_cm-1": 407, "symmetry": "A2", "relative_intensity": null, "raman_active": true, "kinetic_energy": "O 89%", "motion": "stretches Zn–O"}, {"frequency_cm-1": 453, "symmetry": "B2 (∥ b)", "relative_intensity": 2, "raman_active": true, "kinetic_energy": "O 98%"}, {"frequency_cm-1": 457, "symmetry": "A1 (∥ c)", "relative_intensity": 13, "raman_active": true, "kinetic_energy": "O 91%", "motion": "stretches Zn–O"}, {"frequency_cm-1": 477, "symmetry": "B2 (∥ b)", "relative_intensity": 4, "raman_active": true, "kinetic_energy": "O 93%", "motion": "stretches Zn–O"}, {"frequency_cm-1": 497, "symmetry": "A1 (∥ c)", "relative_intensity": 3, "raman_active": true, "kinetic_energy": "O 93%", "motion": "stretches Zn–O"}, {"frequency_cm-1": 543, "symmetry": "B2 (∥ b)", "relative_intensity": 0, "raman_active": true, "kinetic_energy": "O 99%", "motion": "stretches Zn–O"}]}, "structure": {"cell": {"a": 3.14, "b": 12.606, "c": 5.212}, "sites": [["Cd", "4a", 0, 0.0574, 0], ["Zn", "4a", 0, 0.3102, 0.0105], ["O", "4a", 0, 0.1972, 0.7433], ["O", "4a", 0, 0.4431, 0.8145]], "relaxed_in": "r²SCAN", "starting_structure": "a calculated one from the Alexandria database"}, "ground_state": {"method": "r²SCAN", "program": "dft", "energy_above_hull_meV_per_atom": 70, "magnetic_order": "none"}, "notes_on_the_results": {"notes": ["The second strongest line, at 319 cm⁻¹, is 95% as strong as the strongest, so a small error could make them change places.", "The Born charges, as means over directions and each element's atoms, are 2.34 for Cd, 2.21 for Zn and −2.27 for O.", "The remaining notes are on the crystal's structure and ground state.", "Another structure of this formula, one from Alexandria in space group Pna2_1, lies 29 meV per atom below the crystal."]}, "run_times": {"this_property": ["r²SCAN DFPT Γ-point phonons, permittivity and Born charges with their ground state (8 atoms, 360 k-points, further k-points of its own for the field's response): 2.6 min on 16 vCPUs (Intel Xeon)."]}}